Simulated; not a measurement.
{"formula": "KTlIn2Te4", "space_group": "I422", "property": "refractive index and optical absorption", "method": {"name": "r²SCAN+rVV10 by independent particles, moved to HSE06's gap, without excitons, local fields, phonons or spin–orbit coupling", "program": "dft", "known_error": "In our tests on 54 crystals with direct gaps over 1.2 eV, it missed the refractive index measured below the gap by 3% on average, while Abbe numbers were about a quarter too high, and absorption near the edge was often only half the measured."}, "notes": ["If p, d or f levels of Tl and Te form a band edge, spin–orbit coupling mixes them, which can shrink the spread between polarisations.", "The onsets share the error of HSE06's gap. In our tests on 56 compounds of Tl, Pb or Bi, HSE06 without spin–orbit coupling missed the measured gap by 0.5 eV on average, and was usually too wide.", "Coordinates of k are in the reciprocal axes of the conventional cell.", "The remaining notes are on the crystal's structure and ground state.", "The gap in r²SCAN+rVV10 is typically 20 to 30% too narrow, by our tests.", "With spin–orbit coupling a gap in r²SCAN+rVV10 is usually too narrow, so it needn't be nearer the real one than the gap without."], "caution": "Some of these results are doubtful; see the notes after them.", "values": {"refractive_index_at_long_wavelengths": 3.0, "electronic_permittivity": 8.98, "refractive_index_at_589_nm": 3.65, "refractive_index_at_589_nm_by_polarisation": {"across c": 3.59, "along c": 3.76}, "birefringence_at_long_wavelengths": 0.217, "birefringence_at_589_nm": 0.166, "abbe_number": null, "onset_of_direct_absorption_at_1_per_μm_eV": 2.05, "onset_above_band_gap_eV": 0.2, "onset_of_direct_absorption_at_10_per_μm_eV": 2.47, "direct_absorption_at_589_nm_per_μm": 1.8, "efficiency_of_an_ideal_solar_cell_0.5_μm_thick_by_direct_absorption_percent": 18.9}, "structure": {"cell": {"a": 8.533, "c": 7.273}, "sites": [["K", "2a", 0, 0, 0], ["Tl", "2b", 0, 0, 0.5], ["In", "4c", 0, 0.5, 0], ["Te", "8j", 0.3207, 0.8207, 0.25]], "relaxed_in": "r²SCAN+rVV10", "starting_structure": "a calculated one from the Open Quantum Materials Database"}, "ground_state": {"method": "r²SCAN+rVV10", "program": "dft", "energy_above_hull_meV_per_atom": 0, "magnetic_order": "none"}, "notes_on_the_results": {"notes": ["Every transition is moved up by 0.35 eV, which makes the least direct gap 2.02 eV, as in HSE06. The band gap in HSE06 is 1.86 eV, and without phonons nothing is absorbed between the two.", "The transition across r²SCAN+rVV10's least direct gap, at a point near k = (0.5, 0.5, 0.26), is allowed: its Kane energy 2|p|²/m is 1.21 eV, as a mean over polarisations (1.8 across c and 0.00 along c).", "Some polarisation reaches 1 per μm at 2.04 eV, and at 2.30 eV all of them do, a spread of 0.26 eV. By axis, it is first reached at 2.04 eV across c and 2.30 eV along c.", "Up to 9 eV, the mean ε₂, smoothed by 0.1 eV, has a peak of 17 at 3.7 eV.", "Light of 589 nm lies above the direct gap, so the index there is the real part of a complex one, which we haven't tested and which can change fast with the wavelength. The mean index rises by 0.6003 from 656 to 486 nm, for an Abbe number of 4.4, which doesn't count, since the crystal absorbs at or near those wavelengths.", "Sunlight (AM1.5G) offers 18.0 mA/cm² above the band gap of 1.86 eV, of which a film 500 nm thick on a mirror, with no reflection at its front, absorbs 13.2 by direct transitions. With only the radiative loss of a perfect absorber with that gap, a film's efficiency would be 18.9%.", "Spin–orbit coupling, which is left out, narrows the least direct gap by 0.31 eV, and may move the onsets by as much. The absorption at 589 nm could then be much stronger. A solar cell's efficiency could be far from this one."]}, "run_times": {"this_property": ["HSE06 single point with band energies (8 atoms, 4×4×4 k-mesh, bands at 6 k-points): 25 s on 16 vCPUs (AMD EPYC).", "r²SCAN+rVV10 single point with independent-particle optics (8 atoms, 4×4×4 k-mesh, 102 bands, k·p interpolation between the k-points): 44 s on 4 vCPUs (Intel Xeon).", "r²SCAN+rVV10 single point with independent-particle optics (8 atoms, 4×4×4 k-mesh, 1 k-point for the optics, 17 empty bands): 22 s on 4 vCPUs (Intel Xeon).", "Together these used 11 vCPU-minutes."]}}